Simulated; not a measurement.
{"material": "amorphous SiO₂/largely crystalline HfO₂ with an oxide layer of 50% Ag and 50% Sn", "family": "dipole layers between amorphous silica and largely crystalline hafnia", "design": {"dopant": "Ag", "codopant": "Sn", "share": 50}, "added_cations_1e14_per_cm2": {"Ag": 3.63, "Sn": 3.63}, "method": "Learned potentials made this structure. NEP89 quenched the two films, and PET-MAD relaxed them, and then, with every mass set to 25 u, melted the middle of the stack at 5000 K, held it at 3200 K for 4.5 ps, cooled it to 1400 K in 9 ps and then to 100 K, and relaxed it. r²SCAN at 500 eV (PAW, Γ point, dipole correction) then relaxed it for up to 12 steps, towards 0.12 eV/Å. Atoms tagged 0 stayed where the potentials put them, and those tagged 2 moved as one body. The undoped stacks' and crystalline oxides' values were calculated beforehand in the DFT code, with the same PAW files. A threshold shift is the vacuum step of a blank, which is the same stack with a layer of HfO₂, less this stack's.", "check_against_measurements": "This method missed its check: for six elements, differences between mean shifts were 0.32 V off, where 0.25 was allowed and predicting no change gives 0.44. That supports a large change's direction, and not its size. The other quantities are unchecked. No measured shift was compared for Ag. No measured shift was compared for Sn.", "limits": "There is no silicon channel, gate metal or fixed charge, and the layer was put at the interface by hand. The potentials have no explicit long-range electrostatics. PET-MAD's energies favour large dipoles more than r²SCAN's do, so it probably exaggerates differences between layers. The slab's free faces can set its gap. The melt's height is fixed by an assumed volume for each oxide, which the added thickness mostly repeats.", "note": "This is one small glass. Its step scatters from glass to glass by 0.6 to 1.2 V, depending on the layer, so only the mean of many is a prediction. A state's shares are as the DFT code divides it among the atoms, and another division would give other shares.", "zero_of_the_shifts": "The blank only adds HfO₂ to HfO₂, which should shift nothing, yet its vacuum step lies 0.26 ± 0.05 V from that of the stack with no layer, for an unknown cause. So the zero of these shifts is unsure by about that much, and those from the blank were mostly more negative than the measured ones.", "threshold_shift_of_all_cells_V": {"mean": -0.548, "standard_error": 0.089, "cells": 108, "mean_from_the_stack_with_no_layer": -0.274}, "r2SCAN": {"vacuum_step_hafnia_less_silica_eV": -0.554, "slab_gap_eV": 1.328, "highest_filled_state_shares": {"Si": 0.02, "O": 0.45, "Hf": 0.01, "Ag": 0.52, "Sn": 0.0}, "lowest_empty_state_shares": {"Si": 0.03, "O": 0.55, "Hf": 0.02, "Ag": 0.04, "Sn": 0.36}, "threshold_shift_V": -1.358, "largest_force_left_eV_per_angstrom": 0.095, "dopants": {"Ag": {"effective_coordination_number": 3.64, "oxygen_bond_angstrom": 2.365, "share_of_its_oxygens_on_Si": 0.46, "share_of_its_oxygens_on_Hf": 0.54}, "Sn": {"effective_coordination_number": 4.76, "oxygen_bond_angstrom": 2.018, "share_of_its_oxygens_on_Si": 0.28, "share_of_its_oxygens_on_Hf": 0.72}}, "Si_O_Si_bridges": 44, "oxygens_on_one_Si": 8, "O_O_bonds": 0}, "structure_from_the_learned_potentials": {"cell_angstrom": [10.5, 10.5, 29.0], "elements": "Si Si O O O O Si Si O Si Si Si O O Si O O O O O Si Si Si O Si Si O O Si Si O Si O O O O O Si Si O O O O O O O O O O O Si O Si O O O Si O O O Si O O O O O O O O Si Si O O O O O O O O Hf Hf O Hf Hf O O Hf O O Hf Hf O O O Hf O O O O O O O Hf O O Hf Hf Hf Hf O O Hf Hf O O O Hf Hf O O O O O O Hf O O Hf Hf O O O O Hf O O Hf O O O Hf O Hf O Ag O O Ag Sn O O Ag O O O Sn O Ag Sn O Sn O", "tags": "010100010111011111010101011000001110111100011011101101011010000110011010122222112222222112211212121211111112222112212221112122121212211111221111111111111111111111", "positions_angstrom": [[0.085, 1.847, 6.345], [1.014, 8.091, 9.343], [5.733, 1.923, 9.007], [3.492, 3.337, 9.814], [9.48, 2.924, 5.713], [9.494, 8.159, 6.284], [8.336, 3.964, 6.34], [0.928, 9.295, 12.187], [6.788, 7.422, 6.055], [2.896, 2.856, 11.242], [6.882, 2.043, 10.242], [3.393, 0.222, 12.552], [6.843, 3.628, 5.766], [3.149, 6.758, 11.865], [4.357, 7.813, 11.495], [1.262, 2.727, 11.348], [5.617, 7.212, 12.347], [9.861, 9.613, 12.12], [8.656, 5.58, 6.236], [8.898, 7.509, 13.399], [0.212, 9.227, 6.636], [0.16, 3.927, 11.235], [4.4, 2.756, 8.612], [9.299, 3.976, 12.166], [8.275, 7.118, 6.716], [8.675, 7.086, 9.82], [1.409, 8.792, 10.733], [4.267, 8.167, 5.273], [3.259, 9.254, 6.023], [3.869, 7.798, 8.392], [1.657, 8.867, 5.912], [5.261, 3.991, 6.027], [6.496, 1.403, 14.24], [8.178, 5.739, 10.542], [1.189, 8.245, 13.408], [4.216, 2.88, 5.402], [4.044, 9.326, 12.005], [7.42, 0.781, 13.098], [5.944, 6.188, 13.594], [3.22, 4.076, 12.283], [1.594, 2.156, 5.795], [10.28, 0.24, 6.148], [2.362, 7.375, 8.82], [4.621, 7.862, 9.87], [1.776, 0.097, 12.512], [8.092, 7.309, 8.337], [8.348, 1.709, 9.591], [3.684, 1.487, 11.545], [6.894, 3.56, 10.865], [3.715, 9.208, 7.594], [7.857, 4.612, 11.644], [8.138, 8.239, 10.835], [5.203, 6.975, 5.952], [7.154, 5.183, 13.0], [8.313, 3.641, 7.921], [7.408, 9.61, 13.067], [8.533, 8.728, 12.321], [0.012, 2.103, 7.946], [10.291, 7.07, 9.655], [4.516, 6.73, 7.392], [3.172, 1.799, 6.072], [5.078, 5.465, 5.327], [3.427, 1.845, 7.683], [0.983, 5.303, 11.587], [10.076, 3.819, 9.753], [3.462, 0.288, 5.516], [4.916, 3.97, 7.639], [3.848, 0.674, 13.996], [6.85, 1.117, 11.577], [9.313, 2.744, 8.814], [2.396, 5.467, 12.448], [0.502, 9.185, 8.254], [10.465, 7.806, 18.111], [4.299, 4.289, 21.914], [1.822, 2.534, 23.672], [4.631, 6.039, 23.726], [9.881, 2.532, 23.726], [1.822, 6.036, 23.672], [8.985, 9.539, 16.023], [6.756, 4.305, 19.582], [3.188, 9.536, 22.199], [7.071, 9.538, 23.67], [5.776, 7.785, 23.3], [0.525, 4.281, 23.301], [4.299, 0.787, 21.915], [1.771, 7.787, 21.713], [0.524, 7.782, 23.3], [5.308, 7.667, 18.056], [8.946, 1.148, 13.572], [0.527, 0.782, 23.302], [8.439, 9.535, 22.198], [7.968, 7.678, 17.764], [5.214, 0.809, 18.152], [9.551, 0.783, 21.914], [6.677, 0.805, 19.606], [7.021, 7.782, 21.713], [8.182, 9.405, 19.993], [1.822, 9.534, 23.672], [2.88, 9.551, 20.026], [7.073, 6.038, 23.673], [8.069, 4.359, 18.034], [5.665, 9.48, 19.787], [9.347, 2.577, 18.294], [3.841, 2.462, 16.275], [7.994, 0.752, 18.113], [1.447, 7.8, 19.612], [1.48, 4.282, 19.581], [3.188, 6.038, 22.199], [5.774, 0.785, 23.301], [4.63, 9.535, 23.726], [7.069, 2.534, 23.671], [6.742, 7.746, 19.573], [9.474, 5.984, 18.363], [9.882, 6.033, 23.724], [1.771, 4.285, 21.716], [5.296, 4.383, 18.049], [8.438, 2.532, 22.2], [8.438, 6.033, 22.198], [4.628, 2.539, 23.727], [0.37, 6.021, 19.853], [2.899, 2.55, 19.962], [6.52, 6.991, 14.914], [9.549, 4.281, 21.915], [0.369, 2.504, 19.737], [3.188, 2.538, 22.198], [7.021, 0.784, 21.714], [2.694, 0.719, 17.966], [5.773, 4.286, 23.302], [9.753, 0.878, 15.372], [7.018, 4.287, 21.716], [8.162, 2.572, 20.02], [1.771, 0.788, 21.714], [9.549, 7.784, 21.912], [9.379, 9.58, 18.358], [2.869, 6.006, 20.125], [5.66, 6.035, 19.97], [1.468, 0.788, 19.545], [9.192, 2.523, 16.22], [4.3, 7.787, 21.912], [9.881, 9.533, 23.725], [4.137, 9.416, 18.342], [0.073, 4.306, 18.036], [4.166, 2.618, 18.314], [8.21, 6.112, 19.983], [6.15, 0.177, 16.036], [5.65, 2.594, 19.804], [4.725, 5.299, 14.103], [7.672, 3.822, 15.266], [0.157, 6.76, 14.112], [10.474, 0.755, 17.883], [1.152, 0.778, 15.24], [5.207, 3.144, 14.173], [4.08, 9.62, 16.321], [1.741, 5.573, 13.984], [9.622, 6.441, 15.759], [4.136, 6.049, 18.529], [2.805, 7.675, 18.15], [3.123, 4.671, 15.739], [8.076, 7.791, 15.728], [0.35, 9.598, 19.804], [3.021, 0.712, 15.824], [2.8, 4.47, 18.036]]}, "structure_after_r2SCAN": {"cell_angstrom": [10.5, 10.5, 29.0], "elements": "Si Si O O O O Si Si O Si Si Si O O Si O O O O O Si Si Si O Si Si O O Si Si O Si O O O O O Si Si O O O O O O O O O O O Si O Si O O O Si O O O Si O O O O O O O O Si Si O O O O O O O O Hf Hf O Hf Hf O O Hf O O Hf Hf O O O Hf O O O O O O O Hf O O Hf Hf Hf Hf O O Hf Hf O O O Hf Hf O O O O O O Hf O O Hf Hf O O O O Hf O O Hf O O O Hf O Hf O Ag O O Ag Sn O O Ag O O O Sn O Ag Sn O Sn O", "tags": "010100010111011111010101011000001110111100011011101101011010000110011010122222112222222112211212121211111112222112212221112122121212211111221111111111111111111111", "positions_angstrom": [[0.085, 1.847, 6.345], [1.018, 8.092, 9.34], [5.733, 1.923, 9.007], [3.475, 3.436, 9.743], [9.48, 2.924, 5.713], [9.494, 8.159, 6.284], [8.336, 3.964, 6.34], [0.95, 9.335, 12.146], [6.788, 7.422, 6.055], [2.874, 2.887, 11.142], [6.896, 2.038, 10.208], [3.431, 0.275, 12.367], [6.843, 3.628, 5.766], [3.203, 6.79, 11.79], [4.397, 7.852, 11.422], [1.252, 2.746, 11.292], [5.697, 7.293, 12.218], [9.89, 9.673, 12.026], [8.656, 5.58, 6.236], [8.915, 7.583, 13.31], [0.212, 9.227, 6.636], [0.19, 3.98, 11.193], [4.4, 2.756, 8.612], [9.363, 4.101, 12.161], [8.275, 7.118, 6.716], [8.677, 7.113, 9.811], [1.443, 8.795, 10.715], [4.267, 8.167, 5.273], [3.259, 9.254, 6.023], [3.869, 7.798, 8.392], [1.657, 8.867, 5.912], [5.261, 3.991, 6.027], [6.549, 1.51, 14.159], [8.164, 5.779, 10.525], [1.175, 8.312, 13.39], [4.216, 2.88, 5.402], [4.09, 9.368, 11.903], [7.433, 0.858, 13.011], [5.955, 6.262, 13.461], [3.236, 4.063, 12.223], [1.594, 2.156, 5.795], [10.28, 0.24, 6.148], [2.362, 7.375, 8.82], [4.669, 7.885, 9.811], [1.822, 0.122, 12.436], [8.092, 7.309, 8.337], [8.36, 1.685, 9.566], [3.647, 1.484, 11.285], [6.979, 3.544, 10.848], [3.715, 9.208, 7.594], [7.892, 4.64, 11.621], [8.14, 8.307, 10.772], [5.203, 6.975, 5.952], [7.126, 5.208, 12.932], [8.313, 3.641, 7.921], [7.447, 9.671, 13.043], [8.555, 8.813, 12.241], [0.012, 2.103, 7.946], [10.292, 7.082, 9.665], [4.516, 6.73, 7.392], [3.172, 1.799, 6.072], [5.078, 5.465, 5.327], [3.427, 1.845, 7.683], [1.082, 5.321, 11.445], [10.046, 3.841, 9.738], [3.462, 0.288, 5.516], [4.916, 3.97, 7.639], [3.937, 0.868, 13.741], [6.784, 1.08, 11.502], [9.313, 2.744, 8.814], [2.453, 5.492, 12.367], [0.502, 9.185, 8.254], [10.401, 8.017, 17.773], [4.196, 4.494, 21.548], [1.72, 2.738, 23.305], [4.529, 6.243, 23.359], [9.778, 2.736, 23.36], [1.72, 6.241, 23.306], [9.022, 9.71, 15.716], [6.672, 4.516, 19.233], [3.086, 9.74, 21.832], [6.969, 9.742, 23.304], [5.674, 7.989, 22.934], [0.422, 4.486, 22.935], [4.196, 0.991, 21.548], [1.668, 7.991, 21.347], [0.421, 7.987, 22.934], [5.228, 7.877, 17.709], [8.965, 1.271, 13.338], [0.424, 0.986, 22.935], [8.337, 9.739, 21.832], [7.893, 7.945, 17.444], [5.13, 0.993, 17.827], [9.448, 0.988, 21.547], [6.602, 0.999, 19.249], [6.919, 7.987, 21.347], [8.081, 9.628, 19.637], [1.72, 9.738, 23.305], [2.776, 9.759, 19.655], [6.97, 6.242, 23.307], [7.975, 4.563, 17.669], [5.569, 9.676, 19.451], [9.271, 2.787, 17.937], [3.878, 2.669, 15.945], [7.909, 0.95, 17.736], [1.354, 8.009, 19.256], [1.385, 4.479, 19.231], [3.085, 6.243, 21.833], [5.671, 0.989, 22.935], [4.528, 9.739, 23.359], [6.966, 2.738, 23.304], [6.657, 7.954, 19.224], [9.402, 6.192, 17.996], [9.779, 6.237, 23.357], [1.669, 4.49, 21.349], [5.231, 4.588, 17.684], [8.335, 2.736, 21.833], [8.336, 6.238, 21.832], [4.526, 2.743, 23.36], [0.286, 6.226, 19.489], [2.8, 2.742, 19.622], [6.503, 7.051, 14.782], [9.446, 4.485, 21.548], [0.271, 2.692, 19.374], [3.086, 2.742, 21.832], [6.918, 0.989, 21.348], [2.622, 0.971, 17.617], [5.671, 4.491, 22.936], [9.793, 1.106, 15.16], [6.916, 4.491, 21.349], [8.065, 2.776, 19.649], [1.669, 0.992, 21.348], [9.447, 7.988, 21.545], [9.294, 9.775, 18.007], [2.778, 6.21, 19.751], [5.56, 6.239, 19.613], [1.379, 0.997, 19.191], [9.148, 2.767, 15.887], [4.197, 7.991, 21.546], [9.778, 9.737, 23.359], [4.055, 9.608, 18.016], [-0.009, 4.51, 17.693], [4.091, 2.803, 17.993], [8.11, 6.31, 19.615], [6.156, 0.112, 15.819], [5.563, 2.802, 19.449], [4.656, 5.448, 13.885], [7.194, 3.918, 15.495], [0.176, 6.8, 14.066], [10.398, 0.95, 17.465], [1.18, 1.152, 14.905], [5.1, 3.171, 13.889], [3.98, 9.795, 16.0], [1.738, 5.616, 13.871], [9.54, 6.576, 15.643], [4.057, 6.258, 18.17], [2.723, 7.874, 17.796], [3.382, 5.048, 15.615], [8.048, 8.006, 15.416], [0.253, 9.822, 19.446], [3.011, 0.945, 15.519], [2.728, 4.618, 17.709]]}, "run_times": ["melt and quench of 2 cells with the learned potential PET-MAD, 64 runs (162 atoms): 2,588 to 4,811 s each on 4 vCPUs (AMD EPYC, Intel Xeon).", "r²SCAN relaxation, 127 runs (162 atoms): 123 to 1,212 s each on 16 vCPUs (AMD EPYC, Intel Xeon).", "HSE06 single point, 3 runs (162 atoms): 427 to 565 s each on 16 vCPUs (AMD EPYC)."]}